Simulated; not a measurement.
{"formula": "Cu3VS4", "space_group": "P-43m", "property": "relaxed structure and ground state", "method": {"name": "PBEsol", "program": "dft", "in_general": "The crystal is relaxed with density functional theory in a plane-wave PAW code, using PBEsol, a GGA functional, with spin. DFT starts from a learned potential's guess (PET-MAD or PET-OMat) where that lies near the starting structure, and from the starting structure too where the guess goes far. A few collinear magnetic orders are tried wherever a moment survives, and the relaxation keeps the starting symmetry unless such an order lowers it. All this is at 0 K, for perfectly ordered crystals, without zero-point energy, spin–orbit coupling, a Hubbard U or long-range dispersion forces."}, "values": {"volume_Å3_per_atom": 18.79, "density_g_per_cm3": 4.09, "formation_energy_eV_per_atom": -0.627, "band_gap_eV": 1.05, "least_direct_gap_eV": 1.41, "magnetic_order": "none"}, "structure": {"cell": {"a": 5.317}, "sites": [["Cu", "3c", 0, 0.5, 0.5], ["V", "1b", 0.5, 0.5, 0.5], ["S", "4e", 0.261, 0.261, 0.261]], "relaxed_in": "PBEsol", "starting_structure": "a measured one from the Crystallography Open Database", "before_relaxation": {"space_group": "P-43m", "cell": {"a": 5.391}, "sites": [["Cu", "3c", 0, 0.5, 0.5], ["V", "1b", 0.5, 0.5, 0.5], ["S", "4e", 0.2628, 0.2628, 0.2628]]}}, "measured": ["Measured at an unlisted temperature: a = 5.391 Å (Trojer, American Mineralogist 51, 890, 1966; COD 9000142). The relaxed volume is 4.1% smaller. In the measured cell, the relaxed fractional coordinates put every atom within 0.02 Å of its measured place."], "notes_on_the_results": {"notes": ["Relaxed Cu₃VS₄: space group P-43m, 8 atoms in the primitive cell, 18.79 Å³ per atom, 4.09 g/cm³", "Neighbours: Cu has 4 S at 2.27 Å and 2 V at 2.66 Å [CuS₄ tetrahedron, angles 105 to 112°]. V has 4 S at 2.20 Å and 6 Cu at 2.66 Å [VS₄ tetrahedron]. S has 1 V at 2.20 Å and 3 Cu at 2.27 Å. The shortest Cu–Cu distance is 3.76 Å.", "Formation energy: −0.627 eV per atom, from fcc Cu (space group Fm-3m), bcc V (space group Im-3m) and orthorhombic S₈ (space group Fddd).", "Magnetism: no moments survive from a start with parallel spins.", "Band gap (PBEsol): 1.05 eV, indirect, from R to X. The least direct gap is 1.41 eV, at a point near k = (0.5, 0.5, 0.2). Here k is in the reciprocal axes of the conventional cell."]}, "run_times": {"this_calculation": ["PBEsol single point, 2 runs (8 atoms): 2 s (256 k-points) and 5 s (54 k-points, spin-polarised) on 4 vCPUs (AMD EPYC).", "PBEsol relaxation (8 atoms, 54 k-points, 4 steps): 10 s on 4 vCPUs (Intel Xeon).", "PBEsol single point with band energies, 3 runs (8 atoms, 54 k-points): from 2 s (bands at 7 k-points) to 5 s (bands at 36 k-points) on 4 vCPUs (AMD EPYC), summing to 11 s.", "Together these used 1.9 vCPU-minutes."]}}